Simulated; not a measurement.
{"formula": "PbSbF7", "space_group": "P-1", "property": "Bader charges", "method": {"name": "r²SCAN+rVV10, with Bader's analysis of the density", "program": "our DFT code", "known_error": "In our tests on over 100 crystals, our DFT code's and VASP's mean charges of an element differed by 0.01 e in the median, and by about 0.3 e at most, in perchlorates, where our DFT code's match a calculation with all the electrons."}, "notes": ["A Bader charge is not an oxidation state: in a salt it's usually smaller, and in an alloy it also counts how the atoms share the space.", "Our own script averages the atoms' charges, and gives any maximum of the density on a bond between two like atoms of a non-metal or metalloid to those atoms.", "The values leave out spin–orbit coupling.", "The remaining notes are on the crystal's structure and ground state.", "Without spin–orbit coupling, the gap in r²SCAN+rVV10 of a halide of Tl or Pb is typically about 10% too narrow."], "values": {"mean_charges_e": {"Pb": 1.67, "Sb": 3.41, "F": -0.73}, "mean_basin_volumes_Å3": {"Pb": 21.0, "Sb": 8.1, "F": 13.2}}, "structure": {"cell": {"a": 4.682, "b": 7.351, "c": 7.562, "alpha": 106.57, "beta": 102.34, "gamma": 90.37}, "sites": [["Pb", "2i", 0.1668, 0.3529, 0.295], ["Sb", "2i", 0.352, 0.1832, 0.7824], ["F", "2i", 0.049, 0.0551, 0.8398], ["F", "2i", 0.1124, 0.1857, 0.5456], ["F", "2i", 0.2093, 0.4188, 0.8987], ["F", "2i", 0.2809, 0.5641, 0.5916], ["F", "2i", 0.3458, 0.6858, 0.2743], ["F", "2i", 0.4126, 0.8016, 0.976], ["F", "2i", 0.4838, 0.9458, 0.6688]], "relaxed_in": "r²SCAN+rVV10", "starting_structure": "a calculated one from the Materials Project"}, "ground_state": {"method": "r²SCAN+rVV10", "program": "our DFT code", "energy_above_hull_meV_per_atom": 0, "magnetic_order": "none"}, "run_times": {"this_property": ["Our DFT code, r²SCAN+rVV10 single point with Bader charges (18 atoms, 160 k-points): 15 s on 16 vCPUs (AMD EPYC)."]}}